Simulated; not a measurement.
{"formula": "Y2Cu3Ga5", "space_group": "Ibam", "property": "electric field gradients and quadrupole couplings", "method": {"name": "r²SCAN", "program": "dft", "known_error": "In our tests on 74 crystals, 83 quadrupole couplings of various elements lay typically 10% from the measured ones, and within 25% four times in five, though small ones can be far off."}, "notes": ["The gradients are for atoms at rest. Vzz is the tensor's principal value of largest size. A coupling is the size of eQVzz/h, for the isotope's tabulated quadrupole moment Q (Stone, IAEA, INDC(NDS)-0833, 2021). A site's number counts its element's sites in the structure's order."], "caution": "Some of these results are doubtful; see the notes after them.", "values": {"sites": {"Y": {"Vzz_1e21_V_per_m2": 3.64, "asymmetry": 0.13}, "Cu1": {"Vzz_1e21_V_per_m2": 1.29, "asymmetry": 0.3, "Vzz_axis": "along b", "isotope": "63Cu", "quadrupole_coupling_size_MHz": 6.88, "highest_NQR_line_MHz": 3.49}, "Cu2": {"Vzz_1e21_V_per_m2": 0.47, "asymmetry": 0.9, "Vzz_axis": "at 23° to its shortest bond (to Ga)", "isotope": "63Cu", "quadrupole_coupling_size_MHz": 2.48, "highest_NQR_line_MHz": 1.4}, "Ga1": {"Vzz_1e21_V_per_m2": -3.71, "asymmetry": 0.11, "isotope": "69Ga", "quadrupole_coupling_size_MHz": 15.3, "highest_NQR_line_MHz": 7.69}, "Ga2": {"Vzz_1e21_V_per_m2": -4.82, "asymmetry": 0.43, "isotope": "69Ga", "quadrupole_coupling_size_MHz": 19.9, "highest_NQR_line_MHz": 10.3}, "Ga3": {"Vzz_1e21_V_per_m2": -3.28, "asymmetry": 0.44, "isotope": "69Ga", "quadrupole_coupling_size_MHz": 13.5, "highest_NQR_line_MHz": 6.99}}}, "structure": {"cell": {"a": 10.187, "b": 11.59, "c": 5.793}, "sites": [["Y", "8j", 0.242, 0.3714, 0], ["Cu", "4a", 0, 0, 0.25], ["Cu", "8j", 0.1229, 0.6299, 0], ["Ga", "4b", 0.5, 0, 0.25], ["Ga", "8g", 0, 0.24, 0.25], ["Ga", "8j", 0.1479, 0.111, 0]], "relaxed_in": "r²SCAN", "starting_structure": "a calculated one from the Alexandria database"}, "ground_state": {"method": "r²SCAN", "program": "dft", "energy_above_hull_meV_per_atom": 0, "magnetic_order": "none"}, "notes_on_the_results": {"notes": ["At Cu1, a coarser mesh of k-points changes the gradient by 11%.", "By Löwdin's projections, Cu1's d orbitals hold 9.70 electrons, and dxy + dx²−y² − (dxz + dyz)/2 − dz² is 0.00, with z along the axis of Vzz; Cu2's d orbitals hold 9.68 electrons, and dxy + dx²−y² − (dxz + dyz)/2 − dz² is −0.01, with z along the axis of Vzz. These counts move charge from anions to cations, so they compare only between sites with like neighbours, and to about 0.03 electron. A positive imbalance makes Vzz more positive, but uneven p orbitals, which aren't counted, often outweigh it.", "At Y, Ga1, Ga2 and Ga3, a coarser mesh of k-points may change the gradient by up to a quarter, or by 0.04 × 10²¹ V/m² where it is small.", "Where the asymmetry is near 1, Vzz's sign and axis say little.", "The remaining notes are on the crystal's structure and ground state.", "Learned potentials relaxed some other structures of this formula and put them higher, and DFT didn't calculate them, so one may still be lower."]}, "run_times": {"this_property": ["r²SCAN single point with electric field gradients, 2 runs (20 atoms): 15 s (288 k-points) and 30 s (576 k-points) on 16 vCPUs (AMD EPYC).", "r²SCAN single point (20 atoms, 288 k-points): 39 s on 16 vCPUs (Intel Xeon).", "Together these used 22 vCPU-minutes."]}}